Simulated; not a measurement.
{"formula": "La3PtAg2", "space_group": "Cmmm", "property": "plasma frequency and Fermi velocity", "method": {"name": "r²SCAN", "program": "The DFT code and BoltzTraP2 26.3.1", "known_error": "In our tests on 28 metals, its plasma frequencies missed the measured ones by 13% in the median and were mostly too high, most of all in the magnets Fe and FeSn, at 1.7 and 2.6 times the measured."}, "notes": ["BoltzTraP2 interpolated the bands from 15334 irreducible k-points. The sums over the Fermi surface are at 300 K, without spin–orbit coupling. The plasma frequency is Drude's, unscreened. All electrons are taken to have one mean free path λ, which isn't calculated. Correlations that make electrons heavier are left out."], "structure": {"cell": {"a": 5.228, "b": 15.969, "c": 7.608}, "sites": [["La", "4k", 0, 0, 0.2454], ["La", "8n", 0, 0.3245, 0.2283], ["Pt", "4i", 0, 0.1481, 0], ["Ag", "2b", 0.5, 0, 0], ["Ag", "2c", 0.5, 0, 0.5], ["Ag", "4j", 0, 0.1675, 0.5]], "relaxed_in": "r²SCAN", "starting_structure": "a calculated one from the Alexandria database"}, "values": {"plasma_frequency_eV": 3.57, "rms_fermi_velocity_1e5_m_per_s": 3.9, "resistivity_times_mean_free_path_1e-16_ohm_m2": 16.5, "lowest_plasma_frequency_eV": 3.06, "highest_plasma_frequency_eV": 4.02, "resistivity_times_mean_free_path_along_best_axis_1e-16_ohm_m2": 13.1, "resistivity_times_mean_free_path_along_worst_axis_1e-16_ohm_m2": 21.5}, "ground_state": {"method": "r²SCAN", "program": "dft", "energy_above_hull_meV_per_atom": 44, "magnetic_order": "none"}, "notes_on_the_results": {"notes": ["The plasma frequency is 4.02 eV along a, 3.56 along b and 3.06 along c, with a root mean square of 3.57. On their own k-mesh, these sums have 0.85 states per eV and atom at the Fermi level.", "The resistivity times λ is 13.1 × 10⁻¹⁶ Ω m² along a, 16.9 along b and 21.5 along c, with a harmonic mean of 16.5."]}, "run_times": {"this_property": ["r²SCAN single point with band energies, 38 runs (12 atoms, 144 k-points): from 16 s (bands at 50 k-points) to 70 s (bands at 852 k-points) on 16 vCPUs (AMD EPYC), summing to 30 min.", "BoltzTraP2, band interpolation and Boltzmann transport, 5 runs (12 atoms, 10 bands): from 3 s (50 irreducible k-points) to 26 s (2,049 irreducible k-points) on 4 vCPUs (AMD EPYC), summing to 44 s.", "BoltzTraP2, band interpolation and Boltzmann transport, 2 runs (12 atoms, 10 bands): 3.2 min (5,484 irreducible k-points) and 18 min (15,334 irreducible k-points) on 32 vCPUs.", "Together these used 19 vCPU-hours."]}}